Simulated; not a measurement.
{"formula": "Sr2P2Se6", "space_group": "P2_1/c", "property": "vacancy", "of": {"defect": "P vacancy", "charge": 0}, "method": {"name": "r²SCAN+rVV10 supercell, relaxed in a fixed cell", "program": "dft", "known_error": "In 25 pure metals the vacancy's energy was 0.3 eV from the measured one on average and up to 1.1 eV off, and five vacancies other than O's in compounds with a gap were 0.2 to 1.1 eV too low; no alloy or metallic compound was checked, and of magnetic compounds only two oxides, whose O vacancies were 0.3 and 0.9 eV too high."}, "notes": ["It is in a supercell of 60 atoms that repeats every 10.5 Å.", "In the compound the chemical potential of P is at most its element's, and wherever it is lower, the vacancy costs less by as much.", "Only the neutral defect was calculated, though in a crystal with a gap a charged one may cost less.", "The remaining notes are on the crystal's structure and ground state.", "The gap in r²SCAN+rVV10 is typically 20 to 30% too narrow, by our tests."], "structure": {"cell": {"a": 6.984, "b": 7.794, "c": 11.883, "beta": 124.42}, "sites": [["Sr", "4e", 0.213, 0.1084, 0.2511], ["P", "4e", 0.1227, 0.6064, 0.0636], ["Se", "4e", 0.109, 0.1965, 0.9461], ["Se", "4e", 0.28, 0.6996, 0.959], ["Se", "4e", 0.3676, 0.0018, 0.7655]], "relaxed_in": "r²SCAN+rVV10", "starting_structure": "a measured one from the Crystallography Open Database"}, "values": {"formation_energy_with_its_atom_put_in_its_element_eV": 2.8, "the_same_with_no_atom_moved_eV": 5.55, "element_as": "black P (space group Cmce; measured enthalpies usually start from red P or else from white P, which lies higher)", "change_of_net_moment_muB": 1.0}, "ground_state": {"method": "r²SCAN+rVV10", "program": "dft", "energy_above_hull_meV_per_atom": 0, "magnetic_order": "none"}, "notes_on_the_results": {"notes": ["Relaxing moves the nearest atoms: 3 Se by between 1.48 Å inwards and 0.06 Å outwards; 1 P by 0.03 Å inwards. The distances that shorten by 0.4 Å or more, to under 3.6 Å, are 2 Se–Se from 3.69 to 2.36 Å and 1 P–Se from 3.54 to 2.82 Å.", "The crystal's gap in r²SCAN+rVV10 is 2.57 eV, and the vacancy leaves 1.0 electrons in it, about 1.2 eV above the valence band, and 1.0 empty states in it, about 1.8 eV above the valence band, and 1.0 empty states in it, about 2.2 eV above the valence band. Further empty levels lie down to about 0.2 eV under the conduction band, and further filled levels lie up to about 0.1 eV above the valence band.", "A learned potential (PET-OMat) gave DFT its first guess. It also pushed the atoms around this vacancy to look for other minima, and the lowest that it reached in that way led DFT to the form that counts. Such a search can miss a still lower one. Six further starting structures for DFT had a new bond between two of the vacancy's anions, or one anion moved into the empty site. Those gave no clearly lower form. Also relaxed: the same site from a starting structure with an anion in the empty site, 0.11 eV higher (its largest move is Se's 1.64 Å, its shortest new contact is Se–Se at 2.35 Å and its highest filled level lies about 1.2 eV above the valence band); the same site from its first guess, 0.22 eV higher (its largest move is Se's 1.11 Å, its shortest new contact is P–Se at 2.29 Å and its highest filled level lies about 0.6 eV above the valence band)."]}, "run_times": {"this_property": ["The learned potential PET-OMat, relaxations of a supercell with a vacancy (59 atoms, 1 defect position): 38 s on 16 vCPUs (Intel Xeon).", "r²SCAN+rVV10 relaxation in a fixed cell, 19 runs (4 k-points): from 33 s (60 atoms, 5 steps) to 83 s (59 atoms, 14 steps) on 16 vCPUs (AMD EPYC), summing to 18 min.", "r²SCAN+rVV10 single point, 22 runs: from 12 s (20 atoms, 36 k-points) to 93 s (59 atoms, 12 k-points, spin-polarised) on 16 vCPUs (AMD EPYC), summing to 14 min.", "r²SCAN+rVV10 single point (20 atoms, 12 k-points): 15 s on 4 vCPUs (AMD EPYC).", "Together these used 8.6 vCPU-hours.", "Its runs, timed or not, include those on the perfect crystal, but not any shared ones behind its element's energy."]}}